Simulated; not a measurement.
{"formula": "K3UBr6", "space_group": "P2_1/c", "property": "electric field gradients and quadrupole couplings", "method": {"name": "r²SCAN+U (U = 1 eV on uranium)", "program": "dft", "known_error": "In our tests on 74 crystals, none a known magnet or with a U, 83 quadrupole couplings lay typically 10% from the measured ones, but small ones can be far off, and in four salts with nearly degenerate d orbitals Fe's Mössbauer splittings were mostly 1.6 to 3 times too large."}, "notes": ["The gradients are for atoms at rest. Vzz is the tensor's principal value of largest size. A coupling is the size of eQVzz/h, for the isotope's tabulated quadrupole moment Q (Stone, IAEA, INDC(NDS)-0833, 2021). A site's number counts its element's sites in the structure's order.", "Spin–orbit coupling is left out, which can move the gradients at and beside U. In our tests it moved some heavy elements' by next to nothing, and Bi's in Bi₂Se₃ by over half.", "The gradients are those of the magnetic state, whose order, uneven filling of the orbitals or slight distortion can give a site a gradient or an asymmetry that the structure's symmetry forbids. Where it makes a site's atoms differ, the largest is given. An NQR line leaves out the hyperfine field of that order, which would split it.", "The remaining notes are on the crystal's structure and ground state.", "The ground state's moments on uranium are the spins alone, without the orbital moments that spin–orbit coupling brings. The real moments on uranium, and their order, may be quite different, or they may vanish.", "In our tests on UO₂, CeO₂ and CeF₃, the gap in r²SCAN+U was about 1 to 3 eV too narrow (against the measured gaps in Chen and Kaltsoyannis, J. Phys. Chem. C 126, 11426, 2022; Lukens et al., Chemical Science, 2023; and Itoh et al., Journal of Luminescence, 2009).", "With spin–orbit coupling a gap in r²SCAN+U is usually too narrow, so it needn't be nearer the real one than the gap without.", "r²SCAN+U can choose the wrong magnetic order, or give one to a crystal that really has none."], "caution": "Some of these results are doubtful; see the notes after them.", "structure": {"cell": {"a": 7.808, "b": 8.488, "c": 13.52, "beta": 122.99}, "sites": [["K", "2a", 0, 0, 0], ["K", "4e", 0.2063, 0.0858, 0.7409], ["U", "2d", 0.5, 0, 0.5], ["Br", "4e", 0.1356, 0.1772, 0.44], ["Br", "4e", 0.2538, 0.7109, 0.4198], ["Br", "4e", 0.4053, 0.062, 0.2623]], "relaxed_in": "r²SCAN+U (U = 1 eV on uranium)", "starting_structure": "a calculated one from the Alexandria database"}, "values": {"sites": {"K1": {"Vzz_1e21_V_per_m2": -0.48, "asymmetry": 0.76, "isotope": "39K", "quadrupole_coupling_size_MHz": 0.693, "highest_NQR_line_MHz": 0.379}, "K2": {"Vzz_1e21_V_per_m2": 0.96, "asymmetry": 0.83, "isotope": "39K", "quadrupole_coupling_size_MHz": 1.39, "highest_NQR_line_MHz": 0.773}, "U": {"Vzz_1e21_V_per_m2": null}, "Br1": {"Vzz_1e21_V_per_m2": 5.49, "asymmetry": 0.41, "Vzz_axis": "towards a neighbouring U", "isotope": "79Br", "quadrupole_coupling_size_MHz": 41.0, "highest_NQR_line_MHz": 21.0}, "Br2": {"Vzz_1e21_V_per_m2": 7.82, "asymmetry": 0.46, "Vzz_axis": "towards a neighbouring U", "isotope": "79Br", "quadrupole_coupling_size_MHz": 58.4, "highest_NQR_line_MHz": 30.2}, "Br3": {"Vzz_1e21_V_per_m2": 6.07, "asymmetry": 0.72, "Vzz_axis": "towards a neighbouring U", "isotope": "79Br", "quadrupole_coupling_size_MHz": 45.3, "highest_NQR_line_MHz": 24.5}}}, "ground_state": {"method": "r²SCAN+U", "program": "dft", "energy_above_hull_meV_per_atom": 21, "magnetic_order": "ferromagnetic", "kind_of_order_is_decided_in_this_method": false}, "notes_on_the_results": {"notes": ["In 10²¹ V/m², Vzz comes out as +3.23 (asymmetry 0.77) at U. That isn't given as a value, since the f shell may be partly filled, and this calculation can't be relied on for which of its orbitals are filled.", "By Löwdin's projections, Br1's p orbital along the axis of Vzz holds 1.79 electrons, and the two across it 1.89 each on average; Br2's p orbital along the axis of Vzz holds 1.79 electrons, and the two across it 1.90 each on average; Br3's p orbital along the axis of Vzz holds 1.79 electrons, and the two across it 1.89 each on average. These counts move charge from anions to cations, so they compare only between sites with like neighbours, and to about 0.03 electron. In our tests an imbalance of under 0.2 electron followed the gradient poorly.", "Where the asymmetry is near 1, Vzz's sign and axis say little.", "The remaining notes are on the crystal's structure and ground state.", "The magnetic order is undecided, since the lowest states are too close to rank with confidence. The spins lie 7.8 Å or more apart and hardly couple, so they would be paramagnetic at all but the lowest temperatures.", "The electrons with a U may settle in several states, and this is the lowest that a search found in this cell."]}, "run_times": {"this_property": ["r²SCAN+U single point with electric field gradients (20 atoms, 72 k-points, spin-polarised): 25 s on 16 vCPUs (AMD EPYC).", "r²SCAN+U single point (20 atoms, 72 k-points, spin-polarised): 1.8 min on 16 vCPUs (Intel Xeon).", "Together these used 35 vCPU-minutes."]}}